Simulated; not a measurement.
{"formula": "RbGe3As3", "space_group": "Pnma", "property": "point defect", "of": {"defect": "interstitial H"}, "method": {"name": "HSE06 supercell at one k-point, with the atoms held where r²SCAN+rVV10 left them after a search in PBEsol, and corrected for its size", "program": "VASP 6.6.1, with our DFT code for the band gap and the permittivities, and pydefect 0.10.1 for the correction", "known_error": "Hydrogen's levels were 0.09 eV from measured ones on average in eight semiconductors."}, "notes": ["Charges from +1 to −1 were calculated, in a supercell of 84 atoms whose images lie 10.0 Å apart. There, at one mean-value k-point, away from Γ, VASP relaxed 13 defect structures with PBEsol, and then, with r²SCAN+rVV10, the best at each charge that the defect held. A relaxation stops, often at its first step in the second functional, once it is predicted to gain under 4 meV more in the first or 8 meV in the second, and that gain is counted. One that runs out of steps may have up to 50 meV left. The size correction (after Kumagai and Oba) uses a static permittivity of 9.3 to 14.5 by axis.", "Only its likeliest places were calculated, so a lower one may have been missed. Only the nearest neighbours are listed, so longer bonds may be left out."], "caution": "The crystal's structure or ground state is in some doubt; see the notes after the results.", "values": {"host_band_gap_eV": 1.22, "stable_charges": [1, -1], "transition_levels": [{"charges": "+1/-1", "above_valence_band_eV": 1.02, "below_conduction_band_eV": 0.2}]}, "structure": {"cell": {"a": 9.999, "b": 3.823, "c": 19.118}, "sites": [["Rb", "4c", 0.2265, 0.25, 0.0424], ["Ge", "4c", 0.0181, 0.25, 0.6336], ["Ge", "4c", 0.311, 0.25, 0.342], ["Ge", "4c", 0.4117, 0.25, 0.7446], ["As", "4c", 0.0409, 0.25, 0.8663], ["As", "4c", 0.1156, 0.25, 0.4164], ["As", "4c", 0.2406, 0.25, 0.2209]], "relaxed_in": "r²SCAN+rVV10", "starting_structure": "a calculated one from the Materials Project"}, "ground_state": {"method": "r²SCAN+rVV10", "program": "our DFT code", "energy_above_hull_meV_per_atom": 0, "magnetic_order": "none"}, "notes_on_the_results": {"notes": ["VASP then ran HSE06 on three of the defect's structures and on the perfect cell, with the atoms held. Those are the states that were stable in r²SCAN or might become so, and the hybrid hasn't tested any other charge. The valence-band top is the perfect cell's highest level, moved by r²SCAN's step from its k-point to the true top, and the gap of 1.2 eV is HSE06's by our DFT code.", "As the Fermi level rises through the gap, the defect's charge goes from +1 to −1. (+1/−1) lies 1.02 eV above the valence-band top and 0.20 eV below the conduction-band bottom. It takes more than one electron at once (negative U), and there the charge 0 lies 0.11 eV higher.", "Counting from the valence-band top, the study from r²SCAN+rVV10's energies, in the same gap, has (+1/−1) at 0.89 eV.", "At a charge of +1, it has 1 Ge at 1.55 Å. At a charge of −1, it has 1 Ge at 1.71 Å.", "The remaining notes are on the crystal's structure and ground state.", "At its size, the gap in r²SCAN+rVV10 is typically 20 to 40% too narrow, by our tests, and can be under half the real one."]}, "run_times": {"this_property": ["Our DFT code, r²SCAN single point (28 atoms, 12 k-points): 31 s on 4 vCPUs (Intel Xeon Platinum 8488C).", "Our DFT code, r²SCAN single point (28 atoms, 72 k-points): 12 s on 16 vCPUs (AMD EPYC).", "Our DFT code, r²SCAN single point with band energies, 2 runs (28 atoms): 16 s (32 k-points, bands at 4 k-points) and 25 s (12 k-points, bands at 46 k-points) on 16 vCPUs (AMD EPYC).", "Our DFT code, r²SCAN single point with band energies, 2 runs (28 atoms, 12 k-points): 27 s (bands at 15 k-points) and 34 s (bands at 7 k-points) on 4 vCPUs (Intel Xeon 6975P-C).", "Our DFT code, HSE06 single point with band energies (28 atoms, 18 k-points, bands at 4 k-points): 6.1 min on 32 vCPUs (AMD EPYC).", "Our DFT code, r²SCAN DFPT Γ-point phonons, permittivity and Born charges with their ground state (28 atoms, 32 k-points, 216-point k-mesh for the density and further k-points of its own for the field's response): 5.0 min on 32 vCPUs (AMD EPYC).", "pydefect, finite-size charge corrections, 15 runs: 2 to 4 s each on 4 vCPUs (AMD EPYC), summing to 42 s.", "Its runs, timed or not, include those on the perfect crystal, and the semilocal search for the defect's structures."]}}